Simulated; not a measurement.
{"formula": "SnNbO4", "space_group": "Cm", "property": "elastic stiffness", "method": {"name": "r²SCAN, from the stresses under strains of about 1% with the atoms relaxed, at 0 K", "program": "dft", "known_error": "In our tests of r²SCAN on semiconductors and insulators without moments, the bulk modulus was typically 6% from the measured one (167 crystals), and the shear modulus 4%, mostly too high (57)."}, "notes": ["The constants are the independent ones, in Voigt's notation, with x along a and y in the plane of a and b.", "The first three moduli are a polycrystal's, as Hill's means of Reuss's and Voigt's bounds, and they give the sound speeds and the Debye temperature. The hydrostatic bulk modulus is a single crystal's, in the limit of zero pressure. The minimum conductivity is Cahill's estimate of what vibrations alone would carry in the same solid fully disordered, at high temperature, and isn't the crystal's.", "An elastically stable crystal can still have unstable vibrations.", "The values leave out spin–orbit coupling.", "The remaining notes are on the crystal's structure and ground state.", "The gap in r²SCAN is typically 20 to 30% too narrow, by our tests."], "structure": {"cell": {"a": 13.219, "b": 3.832, "c": 6.277, "beta": 92.77}, "sites": [["Sn", "2a", 0, 0, 0], ["Sn", "2a", 0.4258, 0, 0.5137], ["Nb", "2a", 0.1408, 0, 0.5001], ["Nb", "2a", 0.2807, 0, 0.9718], ["O", "2a", 0.1363, 0, 0.8231], ["O", "2a", 0.1887, 0, 0.2219], ["O", "2a", 0.2797, 0, 0.6095], ["O", "2a", 0.3797, 0, 0.2095], ["O", "2a", 0.4414, 0, 0.8373], ["O", "2a", 0.5977, 0, 0.4812], ["O", "2a", 0.7957, 0, 0.9326], ["O", "2a", 0.9764, 0, 0.5171]], "relaxed_in": "r²SCAN", "starting_structure": "a calculated one from the Alexandria database"}, "values": {"bulk_modulus_GPa": 157, "shear_modulus_GPa": 60.8, "young_modulus_GPa": 161, "poisson_ratio": 0.33, "elastically_stable": true, "elastic_constants_GPa": {"C11": 245, "C12": 146, "C13": 81.8, "C22": 278, "C23": 82.9, "C33": 284, "C44": 35.2, "C55": 65.9, "C66": 57.7, "C15": -8.1, "C25": -10.7, "C35": -10.3, "C46": -4.6}, "density_g_per_cm3": 5.76, "hydrostatic_bulk_modulus_GPa": 156, "bulk_modulus_bounds_GPa": [156, 159], "shear_modulus_bounds_GPa": [56.6, 64.9], "universal_anisotropy_index": 0.74, "bulk_over_shear_modulus": 2.59, "young_moduli_along_x_y_z_GPa": [163, 186, 250], "linear_compressibilities_along_x_y_z_per_TPa": [2.29, 1.72, 2.39], "longitudinal_sound_speed_km_per_s": 6.43, "transverse_sound_speed_km_per_s": 3.25, "mean_sound_speed_km_per_s": 3.64, "debye_temperature_K": 458, "minimum_lattice_thermal_conductivity_W_per_m_K": 1.3}, "ground_state": {"method": "r²SCAN", "program": "dft", "energy_above_hull_meV_per_atom": 103, "magnetic_order": "none"}, "run_times": {"this_property": ["r²SCAN relaxation in a fixed cell for the elastic constants, 9 runs (12 atoms, 128 k-points): from 26 s (4 steps) to 4.9 min (9 steps) on 4 vCPUs, summing to 14 min."]}}